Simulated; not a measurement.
{"material": "amorphous Ta₅₅Bi₃₅Ti₁₀ oxide", "family": "optical oxide films and glasses", "design": {"base": "Ta", "second": "Ti", "second_percent": 10, "third": "Bi", "third_percent": 35, "fourth": null, "fourth_percent": 0}, "nominal_atomic_percent": {"Bi": 11.29, "O": 67.74, "Ta": 17.74, "Ti": 3.23}, "method": "One cell of this glass, which learned potentials quenched from the melt and DFT then relaxed. One cell's values scatter about the glass's. Springs kept the hot anions from pairing. So fast a quench leaves more disorder than a real glass has, and the composition may really crystallise or unmix. VASP then calculated the cells in r²SCAN+rVV10 at one k-point, without spin. A cell counts as relaxed if no force is over 0.15 eV/Å. A learned potential proposes how the ions follow a strain or a field, and directions in which it slides are pinned. That can leave one cell's modulus a fifth too high. The moduli are Voigt's averages, an upper bound. Neighbours are counted within 1.32 times the cation's usual distance to its three nearest anions, and their means are over the cations. The mean bond length averages each kind of bond's median. The formation energy is from the elements' crystals and molecules, whose runs had their own cutoff and k-meshes, with no correction. The electrons' responses are plain r²SCAN's. The spectrum is of independent electrons on a finer mesh, with the empty bands raised by HSE06's shift. Tauc's line is fitted where α is 30,000 to 200,000 per cm, and no gap is given where it ends well below the cells' lowest transitions. The index is at 633 nm, from ε∞ in a finite field, with that spectrum's dispersion.", "check_against_measurements": {"summary": "Against measurements on dense films and bulk glasses of oxides and oxynitrides, this method's mean error, and its root-mean-square error in a change, were: density 1% low and 5% (45 cases); Young's modulus 18% low and 21% (29 cases); index 1% high and 3% (34 cases); dielectric constant κ 3% low and 37% (76 cases); Tauc gap 13% low and 23% (31 cases, and 1 with no value). Over amorphous materials of all sorts, they were 1% high and 2% for 50 bond lengths, and 1% high and 13% for 53 coordination numbers. No formation energy or thermal conductivity was compared.", "properties": {"density": {"bar": "met", "least_change_taken_as_resolved": "12%"}, "Young's modulus": {"bar": "missed, with an error in a change of 21% (23% among films), against a bar of 11% and 64% for predicting no change", "least_change_taken_as_resolved": "26%"}, "refractive index": {"bar": "missed, with an error in a change of 4.1% among films, against a bar of 3.5% and 19% for predicting no change", "least_change_taken_as_resolved": "7%"}, "dielectric constant κ": {"bar": "missed, with an error in a change of 37% (45% among films), against a bar of 15% and 90% for predicting no change", "least_change_taken_as_resolved": "57%"}, "Tauc gap": {"bar": "missed, with an error in a change of 23%, against a bar of 9% and 39% for predicting no change", "least_change_taken_as_resolved": "26%"}, "mean bond length": {"bar": "missed, with an error in a change of 2.7% among films, against a bar of 2% and 22% for predicting no change", "least_change_taken_as_resolved": "4%"}, "mean coordination number": {"bar": "missed, with an error in a change of 13% (15% among films), against a bar of 10% and 69% for predicting no change", "least_change_taken_as_resolved": "17%"}}}, "atoms_in_the_cell": {"Bi": 11, "O": 65, "Ta": 17, "Ti": 3}, "density_g_per_cm3": 7.687, "youngs_modulus_gpa": 70.686, "mean_coordination": 5.613, "mean_bond_length_angstrom": 2.078, "formation_energy_ev_per_atom": -2.604, "bulk_modulus_gpa": 54.938, "shear_modulus_gpa": 27.492, "failures": [], "structure_from_the_learned_potential": {"cubic_cell_side_angstrom": 11.318, "positions_angstrom": {"Bi": [[8.366, 2.838, 10.734], [3.229, 0.242, 6.273], [10.385, 6.234, 5.326], [5.897, 2.86, 5.305], [6.426, 6.33, 10.89], [8.327, 8.316, 7.826], [3.24, 2.926, 8.643], [7.082, 0.709, 7.692], [11.011, 1.87, 7.841], [10.901, 9.641, 5.065], [1.928, 7.994, 7.587]], "O": [[6.53, 4.508, 7.129], [9.502, 8.029, 4.287], [3.491, 10.476, 8.035], [1.7, 3.307, 9.982], [6.596, 2.607, 2.579], [5.231, 1.633, 7.024], [9.648, 3.552, 6.615], [6.616, 10.827, 3.844], [5.912, 5.337, 3.341], [0.022, 10.099, 0.578], [7.714, 7.297, 0.826], [0.275, 5.59, 3.11], [1.922, 1.701, 7.481], [3.65, 1.245, 9.756], [7.676, 1.67, 5.738], [0.918, 8.464, 3.744], [10.213, 11.173, 8.387], [10.499, 1.117, 5.903], [10.41, 2.651, 10.281], [1.276, 9.592, 9.076], [9.22, 0.971, 3.392], [6.977, 8.098, 3.449], [8.777, 5.854, 2.753], [6.061, 9.821, 0.805], [8.063, 2.449, 8.439], [7.52, 9.195, 9.653], [0.939, 6.587, 8.823], [10.414, 5.752, 11.11], [4.329, 9.718, 5.355], [8.673, 9.596, 1.612], [3.176, 7.282, 4.492], [1.835, 9.85, 5.639], [8.155, 3.738, 4.263], [3.476, 9.911, 10.95], [8.983, 6.107, 7.116], [10.861, 1.365, 1.227], [6.663, 7.073, 8.106], [0.002, 7.839, 6.396], [4.598, 0.529, 1.586], [7.712, 0.589, 1.312], [2.525, 8.804, 1.982], [5.553, 7.287, 5.469], [10.44, 7.457, 1.782], [4.623, 9.121, 3.032], [2.449, 10.983, 3.34], [4.408, 4.916, 5.727], [4.735, 1.455, 3.895], [0.478, 3.921, 1.198], [10.855, 10.235, 2.89], [2.229, 1.799, 1.175], [7.168, 9.421, 6.229], [9.343, 11.114, 10.94], [1.201, 4.835, 5.629], [10.268, 8.535, 9.753], [2.175, 2.402, 3.959], [9.097, 3.821, 1.458], [10.87, 3.211, 4.017], [1.124, 7.687, 0.204], [6.743, 0.524, 10.015], [8.353, 4.731, 9.562], [4.735, 7.329, 0.575], [0.991, 0.562, 10.164], [3.91, 6.527, 7.965], [3.028, 4.832, 3.301], [6.686, 4.621, 0.757]], "Ta": [[6.079, 9.179, 4.736], [6.194, 0.763, 2.5], [7.37, 4.409, 2.583], [0.737, 2.43, 0.033], [9.747, 0.018, 1.762], [2.83, 9.055, 4.042], [8.534, 7.892, 2.431], [5.386, 6.21, 6.987], [0.571, 8.72, 1.761], [7.473, 10.483, 10.981], [4.351, 9.038, 1.069], [1.288, 4.155, 3.982], [9.437, 2.248, 4.792], [11.001, 10.362, 9.883], [8.334, 4.391, 7.716], [3.083, 1.258, 2.761], [10.412, 5.222, 1.588]], "Ti": [[0.02, 7.088, 10.241], [4.261, 5.788, 4.157], [2.778, 10.994, 9.644]]}}, "structure_relaxed_by_dft": {"cubic_cell_side_angstrom": 11.231, "positions_angstrom": {"Bi": [[8.266, 2.74, 10.676], [3.222, 0.357, 6.188], [10.3, 6.201, 5.283], [5.909, 2.784, 5.18], [6.356, 6.175, 10.751], [8.284, 8.205, 7.824], [3.337, 2.998, 8.608], [7.026, 0.621, 7.633], [10.988, 1.899, 7.784], [10.771, 9.647, 5.059], [1.915, 7.927, 7.497]], "O": [[6.489, 4.394, 7.033], [9.368, 7.992, 4.223], [3.441, 10.482, 7.969], [1.717, 3.373, 9.872], [6.569, 2.479, 2.618], [5.175, 1.556, 6.942], [9.634, 3.499, 6.614], [6.639, 10.718, 3.837], [5.879, 5.267, 3.288], [0.011, 10.042, 0.564], [7.666, 7.134, 0.784], [0.278, 5.62, 3.067], [2.009, 1.889, 7.373], [3.651, 1.286, 9.745], [7.681, 1.59, 5.713], [0.883, 8.376, 3.735], [10.124, 11.047, 8.248], [10.56, 1.098, 5.809], [10.33, 2.716, 10.119], [1.296, 9.467, 9.039], [9.221, 0.947, 3.368], [6.822, 8.013, 3.374], [8.696, 5.788, 2.77], [6.016, 9.972, 1.051], [8.0, 2.399, 8.381], [7.359, 9.024, 9.668], [0.917, 6.496, 8.727], [10.304, 5.696, 10.971], [4.282, 9.662, 5.389], [8.586, 9.502, 1.538], [3.157, 7.242, 4.506], [1.771, 9.786, 5.643], [8.093, 3.677, 4.26], [3.526, 9.834, 10.844], [8.919, 6.043, 7.097], [10.712, 1.408, 1.118], [6.607, 6.92, 8.093], [11.171, 7.83, 6.394], [4.471, 0.631, 1.509], [7.732, 0.639, 1.28], [2.514, 8.755, 1.98], [5.53, 7.221, 5.47], [10.323, 7.395, 1.722], [4.56, 9.161, 3.077], [2.351, 10.925, 3.354], [4.369, 4.829, 5.633], [4.709, 1.298, 3.872], [0.5, 3.945, 1.177], [10.789, 10.144, 2.867], [2.127, 1.789, 1.17], [7.121, 9.355, 6.233], [9.258, 11.01, 10.78], [1.197, 4.918, 5.576], [10.154, 8.458, 9.646], [2.236, 2.468, 3.979], [9.023, 3.781, 1.431], [10.808, 3.239, 3.967], [1.144, 7.601, 0.213], [6.673, 0.488, 9.967], [8.155, 4.701, 9.545], [4.774, 7.326, 0.631], [0.977, 0.598, 10.009], [3.857, 6.368, 7.945], [3.009, 4.869, 3.175], [6.575, 4.429, 0.731]], "Ta": [[6.014, 9.099, 4.739], [6.122, 0.621, 2.418], [7.323, 4.303, 2.532], [0.734, 2.474, 11.208], [9.695, 0.008, 1.695], [2.778, 9.013, 4.064], [8.413, 7.801, 2.419], [5.328, 6.082, 6.943], [0.555, 8.642, 1.765], [7.409, 10.363, 10.947], [4.309, 9.005, 1.109], [1.302, 4.192, 3.936], [9.411, 2.207, 4.757], [10.917, 10.278, 9.76], [8.264, 4.319, 7.7], [3.031, 1.261, 2.737], [10.325, 5.216, 1.556]], "Ti": [[0.031, 7.029, 10.15], [4.242, 5.758, 4.092], [2.786, 10.954, 9.583]]}}, "run_times": ["melt and quench on the learned potential PET-MAD-S 1.6 (with VASP's single points, to correct its pressure), 6 runs (96 to 103 atoms): 6,543 to 11,402 s each on 4 vCPUs (AMD EPYC).", "r²SCAN+rVV10 relaxation in VASP, 6 runs (96 to 103 atoms): 313 to 2,387 s each on 16 vCPUs (AMD EPYC, Intel Xeon).", "r²SCAN response to a field in VASP, 4 runs (99 to 103 atoms): 1,036 to 3,373 s each on 16 vCPUs (AMD EPYC, Intel Xeon).", "r²SCAN response to a field in VASP (again, by damped steps, as the Born charges had missed their sum rule), 4 runs (99 to 103 atoms): 3,571 to 5,967 s each on 16 vCPUs (AMD EPYC, Intel Xeon).", "r²SCAN+rVV10 force constants in VASP, 4 runs (99 to 103 atoms): 584 to 1,245 s each on 16 vCPUs (AMD EPYC, Intel Xeon).", "r²SCAN+rVV10 elastic constants in VASP, 5 runs (96 to 102 atoms): 934 to 2,089 s each on 16 vCPUs (AMD EPYC, Intel Xeon).", "HSE06 levels in VASP, 4 runs (99 to 103 atoms): 288 to 445 s each on 16 vCPUs (AMD EPYC, Intel Xeon).", "r²SCAN optical spectrum in VASP, 4 runs (99 to 103 atoms): 638 to 927 s each on 16 vCPUs (AMD EPYC, Intel Xeon).", "r²SCAN+rVV10 elastic constants in VASP, with no result: 1,066 s on 16 vCPUs (AMD EPYC)."]}